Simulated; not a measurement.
{"formula": "AlSb", "space_group": "F-43m", "property": "Seebeck coefficient against doping and temperature", "of": {"carriers": "electrons"}, "method": {"name": "Boltzmann equation at a constant relaxation time, on HSE06's bands with spin–orbit coupling, as our own script fitted them to its levels and r²SCAN's", "program": "The DFT code and BoltzTraP2 26.3.1", "known_error": "In our only tests with gaps over 1 eV in r²SCAN, on three oxides and TiCoSb, whose gaps reach 2.2 eV, it fell short of all 14 measured coefficients, typically by a third."}, "notes": ["BoltzTraP2 interpolated the bands from 231 k-points that symmetry leaves distinct, and misses further points near the edges by about 1 meV.", "Each mass is that of one parabolic band with as many electrons and the same conductivity or Seebeck coefficient.", "While one sign of carrier conducts, the coefficient depends on how the relaxation time changes with energy, and not on its length. The second set of values has scattering in proportion to the density of states, which in doped crystals missed measurements by more, nearly always falling short, and sometimes had the wrong sign.", "Doping only moves the Fermi level in the static crystal's bands, which is crude at 10²¹ per cm³. Phonon drag and polarons are left out, and whether the crystal can be so doped or so heated isn't calculated.", "The remaining notes are on the crystal's structure and ground state.", "The gap in r²SCAN+rVV10 is typically 20 to 30% too narrow, by our tests.", "With spin–orbit coupling a gap in r²SCAN+rVV10 is usually too narrow, so it needn't be nearer the real one than the gap without."], "caution": "Some of these results are doubtful; see the notes after them.", "values": {"net_doping_per_cm3": [1e+18, 1e+19, 1e+20, 1e+21], "seebeck_coefficient_microvolt_per_K": {"300 K": [-520, -324, -141, -56], "600 K": [-617, -420, -231, -103], "900 K": [-687, -490, -297, -142]}, "seebeck_coefficient_with_scattering_by_density_of_states_microvolt_per_K": {"300 K": [-478, -283, -107, -26], "600 K": [-563, -365, -176, -54], "900 K": [-618, -420, -228, -84]}, "conductivity_over_relaxation_time_1e18_per_ohm_m_s": {"300 K": [0.081, 0.81, 7.7, 72], "600 K": [0.076, 0.76, 7.4, 73], "900 K": [0.074, 0.74, 7.4, 75]}, "undoped_seebeck_coefficient_microvolt_per_K": {"900 K": -126}, "undoped_seebeck_coefficient_with_scattering_by_density_of_states_microvolt_per_K": {"900 K": 352}, "undoped_conductivity_over_relaxation_time_1e18_per_ohm_m_s": {"900 K": 0.00083}, "undoped_carriers_of_each_sign_per_cm3": {"900 K": 6000000000000000.0}, "fermi_level_above_the_conduction_band_bottom_eV": {"300 K": [-0.09, -0.03, 0.05, 0.26], "600 K": [-0.24, -0.12, 0.01, 0.24], "900 K": [-0.41, -0.24, -0.04, 0.22]}, "conductivity_mass_in_electron_masses": {"300 K": [0.35, 0.35, 0.36, 0.39], "600 K": [0.37, 0.37, 0.38, 0.38], "900 K": [0.38, 0.38, 0.38, 0.38]}, "seebeck_mass_in_electron_masses": {"300 K": [1.2, 1.2, 1.2, 1.9], "600 K": [1.3, 1.3, 1.3, 1.9], "900 K": [1.5, 1.5, 1.5, 1.9]}, "highest_power_factor_over_relaxation_time_1e10_W_per_m_K2_s": {"300 K": 22, "600 K": 77, "900 K": 150}, "doping_at_that_power_factor_per_cm3": {"300 K": 1e+21, "600 K": 1e+21, "900 K": 1e+21}, "seebeck_coefficient_at_that_power_factor_microvolt_per_K": {"300 K": -56, "600 K": -103, "900 K": -142}, "with_a_coefficient_of_at_least_100_microvolt_per_K": {"highest_power_factor_over_relaxation_time_1e10_W_per_m_K2_s": {"300 K": 15}, "doping_at_that_power_factor_per_cm3": {"300 K": 9e+19}, "seebeck_coefficient_at_that_power_factor_microvolt_per_K": {"300 K": -146}}, "gap_of_these_bands_eV": 1.54}, "structure": {"cell": {"a": 6.159}, "sites": [["Al", "4a", 0, 0, 0], ["Sb", "4c", 0.25, 0.25, 0.25]], "relaxed_in": "r²SCAN+rVV10", "starting_structure": "a measured one from the Crystallography Open Database"}, "ground_state": {"method": "r²SCAN+rVV10", "program": "dft", "energy_above_hull_meV_per_atom": 0, "magnetic_order": "none"}, "notes_on_the_results": {"notes": ["The bands are r²SCAN's, corrected by a fit to HSE06's own levels at 58 k-points. Near the edges the fit misses a point that is left out of it by about 1 meV, on average.", "The bands have a gap of 1.54 eV, against a gap of 1.28 eV in r²SCAN with spin–orbit coupling.", "Within 0.3 eV of their bottom, the conduction bands have minima at a point near k = (0.88, 0, 0) (6 valleys), at L (4 valleys, 0.21 eV higher) and at X (3 valleys, 0.24 eV higher). Here k is in the reciprocal axes of the conventional cell. Valleys with a barrier of under 15 meV between them count as one.", "The undoped values hang on the gap, and the coefficient above all on the assumption that electrons and holes have the same relaxation time. At 900 K the two sets disagree even in its sign, so the bands alone don't settle it. At 900 K they hold only for a perfect crystal, since a real one's defects can outnumber so few carriers. At 300 and 600 K the gap is too wide for the sums to give them.", "The highest power factor is sought among the dopings of 10¹⁷ to 10²¹ per cm³ that give the coefficient the carriers' own sign, and leave the Fermi level within 0.5 eV of the gap. At 300, 600 and 900 K it is still rising at one of those limits. At 300 K its coefficient is under 100 μV/K in size, so the carriers' own conduction of heat would leave a poor thermoelectric."]}, "run_times": {"this_property": ["r²SCAN single point, 2 runs (2 atoms): 1 s (6×6×6 k-mesh) and 1 s (9×9×9 k-mesh) on 4 vCPUs (Intel Xeon).", "r²SCAN single point with band energies, 2 runs (2 atoms, 6×6×6 k-mesh): 2 s (bands at 46 k-points) and 2 s (bands at 19 k-points) on 4 vCPUs (Intel Xeon).", "r²SCAN+SOC single point with band energies, 5 runs (2 atoms, 6×6×6 k-mesh): from 6 s (bands at 10 k-points) to 16 s (bands at 35 k-points) on 4 vCPUs (Intel Xeon), summing to 53 s.", "Gaussian-process model of a hybrid's correction to the bands, 3 runs: 2 s each on 4 vCPUs (AMD EPYC), summing to 6 s.", "HSE06+SOC single point with band energies, 2 runs (2 atoms, 5×5×5 k-mesh, light settings): 78 s (bands at 28 k-points) and 88 s (bands at 20 k-points) on 16 vCPUs (Intel Xeon).", "BoltzTraP2, band interpolation and Boltzmann transport (2 atoms, 10 bands, 231 irreducible k-points): 32 s on 4 vCPUs (AMD EPYC).", "BoltzTraP2, band interpolation and search for valleys (2 atoms, 10 bands, 231 irreducible k-points): 41 s on 4 vCPUs (AMD EPYC).", "Together these used 53 vCPU-minutes."]}}